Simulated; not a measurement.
{"formula": "AgBiS2", "space_group": "I4_1/amd", "property": "refractive index and optical absorption", "method": {"name": "r²SCAN by independent particles, moved to HSE06's gap, without excitons, local fields, phonons or spin–orbit coupling", "program": "dft", "known_error": "In our test on PbTe, whose gap spin–orbit coupling nearly closes, this method falsely made it a solar cell of 28% efficiency."}, "notes": ["The onsets share the error of HSE06's gap. In our tests on 56 compounds of Tl, Pb or Bi, HSE06 without spin–orbit coupling missed the measured gap by 0.5 eV on average, and was usually too wide.", "Coordinates of k are in the reciprocal axes of the conventional cell.", "The remaining notes are on the crystal's structure and ground state.", "r²SCAN puts Cu's and Ag's filled d levels too high, so such a compound's gap is typically 0.6 to 1.1 eV too narrow, and can close.", "With spin–orbit coupling a gap in r²SCAN is usually too narrow, so it needn't be nearer the real one than the gap without."], "caution": "Some of these results are doubtful; see the notes after them.", "structure": {"origin_choice": 2, "cell": {"a": 5.587, "c": 11.523}, "sites": [["Ag", "4a", 0, 0.75, 0.125], ["Bi", "4b", 0, 0.25, 0.375], ["S", "8e", 0, 0.25, 0.1296]], "relaxed_in": "r²SCAN", "starting_structure": "a calculated one from the Alexandria database"}, "values": {"refractive_index_at_long_wavelengths": 4.45, "electronic_permittivity": 19.8, "refractive_index_at_589_nm": 4.17, "refractive_index_at_589_nm_by_polarisation": {"across c": 4.24, "along c": 4.22}, "birefringence_at_long_wavelengths": 1.057, "birefringence_at_589_nm": 0.016, "abbe_number": null, "onset_of_direct_absorption_at_1_per_μm_eV": 0.87, "onset_above_band_gap_eV": 0.04, "onset_of_direct_absorption_at_10_per_μm_eV": 0.99, "direct_absorption_at_589_nm_per_μm": 32, "efficiency_of_an_ideal_solar_cell_0.5_μm_thick_by_direct_absorption_percent": 26.3}, "ground_state": {"method": "r²SCAN", "program": "dft", "energy_above_hull_meV_per_atom": 41, "magnetic_order": "none"}, "notes_on_the_results": {"notes": ["Spin–orbit coupling takes much of HSE06's gap, so this spectrum, which lacks it, may be far from the real one.", "Every transition is moved up by 0.45 eV, which makes the least direct gap 0.87 eV, as in HSE06. The band gap in HSE06 is 0.83 eV, and without phonons nothing is absorbed between the two.", "The transition across r²SCAN's least direct gap, at a point near k = (0.53, 0.47, 0.3), is weak: its Kane energy 2|p|²/m is 0.75 eV, as a mean over polarisations (0.78 across c and 0.69 along c). The first transition at that point whose mean Kane energy is 1 eV or more lies 0.45 eV higher.", "Up to 8 eV, the mean ε₂, smoothed by 0.1 eV, has peaks of 15 at 1.1 eV and 23 at 3.4 eV.", "Light of 589 nm lies above the direct gap, so the index there is the real part of a complex one, which we haven't tested and which can change fast with the wavelength. The mean index doesn't rise from 656 nm to 486, where it is 4.22 and 4.05, so it has no Abbe number.", "Sunlight (AM1.5G) offers 52.7 mA/cm² above the band gap of 0.83 eV, of which a film 500 nm thick on a mirror, with no reflection at its front, absorbs 52.1. With only the radiative loss of a perfect absorber with that gap, a film's efficiency would be 26.3%. That is as uncertain as the absorption near the edge.", "The shift exceeds the gap that it corrects, so the strength of the absorption near the edge is uncertain. If p, d or f levels of Bi form a band edge, spin–orbit coupling mixes them, which can brighten a weak or forbidden transition, though not one that parity forbids.", "Spin–orbit coupling, which is left out, leaves little or no band gap, and may move the onsets too. A solar cell's efficiency could be far from this one.", "The remaining notes are on the crystal's structure and ground state.", "The crystal lies 41 meV per atom above another structure of this formula, one from our own calculations in space group P3_121.", "Another structure of this formula, one from the Materials Project in space group R-3m, lies 32 meV per atom below the crystal.", "Spin–orbit coupling takes the ground state's density of states at the Fermi level from 0.00 to 0.03 per eV per atom."]}, "run_times": {"this_property": ["HSE06 single point with band energies (8 atoms, 75 k-points, bands at 6 k-points): 16 s on 16 vCPUs (AMD EPYC).", "HSE06 single point (8 atoms, 75 k-points): 10 s on 16 vCPUs (AMD EPYC).", "r²SCAN single point with independent-particle optics (8 atoms, 200 k-points, 100-point k-mesh for the optics, 81 bands, k·p interpolation between the k-points): 35 s on 4 vCPUs (AMD EPYC).", "r²SCAN single point with independent-particle optics (8 atoms, 200 k-points, 1 k-point for the optics, 11 empty bands): 11 s on 4 vCPUs (Intel Xeon).", "Together these used 10 vCPU-minutes."]}}